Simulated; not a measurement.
{"formula": "Ca4LaO(BO3)3", "space_group": "Cm", "property": "the elastic constants, and the bulk, shear and Young's moduli, in a hybrid", "method": {"name": "small strains in a hybrid, starting from the crystal as relaxed in r²SCANh", "program": "dft", "run_in": "r²SCANh", "as_run": ["The DFT code strained the relaxed crystal in r²SCANh. Its stresses are corrected for a coarse k-mesh by runs of r²SCAN."], "in_general": "The crystal is strained slightly along each independent direction, in the hybrid that relaxed it and its own magnetic order. Each cell's atoms are relaxed on a coarse k-mesh, and r²SCAN's change of stress on a fine one corrects for that, except in a magnetic or correlated insulator, or where a strain nearly closes r²SCAN's gap. The moduli are Hill's means at 0 K. The DFT code relaxes the crystal and each strained cell's atoms, and gives the stresses. Our own scripts combine them and fit the constants."}, "notes": ["The DFT code strained the relaxed crystal in r²SCANh. Its stresses are corrected for a coarse k-mesh by runs of r²SCAN."], "values": {"bulk_modulus_in_GPa": 104, "shear_modulus_in_GPa": 42, "Young's_modulus_in_GPa": 112}, "structure": {"cell": {"a": 8.138, "b": 16.023, "c": 3.624, "beta": 101.41}, "sites": [["Ca", "4b", 0, 0.1144, 0], ["Ca", "4b", 0.1288, 0.3186, 0.3383], ["La", "2a", 0.3533, 0, 0.6654], ["B", "2a", 0.7412, 0, 0.3765], ["B", "4b", 0.3128, 0.1959, 0.7575], ["O", "2a", 0.1737, 0, 0.0822], ["O", "2a", 0.5685, 0, 0.2793], ["O", "4b", 0.1603, 0.1688, 0.5588], ["O", "4b", 0.3219, 0.2706, 0.9444], ["O", "4b", 0.3259, 0.4253, 0.4247], ["O", "4b", 0.4552, 0.1485, 0.7634]], "relaxed_in": "r²SCANh", "starting_structure": "a measured one from the Crystallography Open Database"}, "notes_on_the_results": {"notes": ["Elastic constants in GPa (atoms relaxed under strains of about 1%, x along a and y in the plane of a and b): C₁₁ = 162, C₁₂ = 69.8, C₁₃ = 84.8, C₂₂ = 168, C₂₃ = 67.7, C₃₃ = 163, C₄₄ = 34.0, C₅₅ = 41.4, C₆₆ = 49.9, C₁₅ = −1.7, C₂₅ = 1.6, C₃₅ = 5.8, C₄₆ = 6.7.", "A polycrystal, by Hill's mean: bulk modulus 104 GPa, shear modulus 42.3 GPa, Young's modulus 112 GPa, Poisson's ratio 0.32.", "Held at the hybrid's lattice and not its own, and with its atoms relaxed, r²SCAN gives a bulk modulus of 104 GPa and a shear modulus of 41.3 GPa."]}, "run_times": {"this_calculation": ["r²SCAN relaxation in a fixed cell for the elastic constants, 9 runs (18 atoms, 81 k-points): from 16 s (5 steps) to 64 s (7 steps) on 16 vCPUs, summing to 4.4 min.", "r²SCANh relaxation in a fixed cell for the elastic constants, 8 runs (18 atoms, 15 k-points): from 11 s (3 steps) to 20 s (5 steps) on 16 vCPUs (AMD EPYC), summing to 2.0 min.", "r²SCAN single point for the elastic constants, 12 runs (18 atoms): from 14 s (15 k-points) to 38 s (81 k-points) on 4 vCPUs (Intel Xeon), summing to 4.2 min.", "r²SCAN single point for the elastic constants, 4 runs (18 atoms, 81 k-points): 7 to 11 s each on 16 vCPUs (AMD EPYC), summing to 37 s.", "Together these used 2.2 vCPU-hours."]}}